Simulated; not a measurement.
{"formula": "Cu3TiCl2F6", "space_group": "P-1", "property": "orbital make-up of the electronic states", "method": {"name": "r²SCAN+U (U = 3 eV on Cu and 1.4 eV on Ti), with Löwdin's projections of the states", "program": "our DFT code", "known_error": "In our tests on eleven compounds of Cr to Ni, VASP's U, which acts on other orbitals than our DFT code's, gave the d states 1 to 9 points more of the valence edge, in one made the lowest empty state another band's, and moved the d states' centre up by up to 0.4 eV and the anion's p down by up to 0.6 in the five where those were compared, while another choice of orbitals often changes a share by 10 to 60% of itself."}, "notes": ["Our DFT code projects the states on free atoms' orbitals, made orthogonal by Löwdin's method, and our own script averages over energy, so counts and shares are approximate.", "A shell's centre is the mean energy of the middle 80% of its filled states, over all its element's atoms, and its marks are the means around their 10% and 90% points. Its count includes its share of the bonds, so a formally empty shell has one too.", "What a shell has below the lowest energy that is counted, as in the 2s bands of N, O and F, is left out, so its count can be short.", "Energies are from the valence-band top, and states are counted down to −12 eV. A shell may have gaps between its marks, so its centre is a mean and needn't be a level. Weight in a distant band can pull a mark far out, and the centre too.", "The U lowers the filled states of the shell that it acts on and raises the empty ones, so these figures depend on its size.", "The shares of the highest filled and the lowest empty state are means over any states that are degenerate with them. Those within 0.3 eV can differ, since a flatter band nearby can outweigh that state.", "The rest of the states lies in shells that aren't named, such as most elements' outer s, or in no orbital, as between the atoms. Most metals' empty p shells aren't projected on, so their neighbours' counts and shares take in part of that weight.", "The remaining notes are on the crystal's structure and ground state.", "In our tests on five chlorides and bromides, the gap in r²SCAN with a U was up to 1.5 eV too narrow. We have tested no fluoride, whose gap may be several eV too narrow.", "r²SCAN+U can choose the wrong magnetic order, or give one to a crystal that really has none.", "With a U, an order of the d orbitals can distort a crystal far more than it really does."], "caution": "The crystal's structure or ground state is in some doubt; see the notes after the results.", "structure": {"cell": {"a": 5.159, "b": 5.287, "c": 8.386, "alpha": 72.9, "beta": 74.23, "gamma": 89.98}, "sites": [["Cu", "1a", 0, 0, 0], ["Cu", "1c", 0, 0.5, 0], ["Cu", "1f", 0.5, 0, 0.5], ["Ti", "1g", 0, 0.5, 0.5], ["Cl", "2i", 0.316, 0.819, 0.8528], ["F", "2i", 0.0407, 0.6205, 0.2665], ["F", "2i", 0.2057, 0.2101, 0.4695], ["F", "2i", 0.3201, 0.7101, 0.4683]], "relaxed_in": "r²SCAN+U (U = 3 eV on Cu and 1.4 eV on Ti)", "starting_structure": "a calculated one from the Alexandria database"}, "values": {"filled_shells": {"Cu 3d": {"electrons_per_atom": 9.6, "centre_eV": -2.73, "lower_mark_eV": -6.4, "upper_mark_eV": -0.9}, "Ti 3d": {"electrons_per_atom": 1.7, "centre_eV": -6.26, "lower_mark_eV": -7.9, "upper_mark_eV": -4.5}, "Cl 3p": {"electrons_per_atom": 5.5, "centre_eV": -3.47, "lower_mark_eV": -5.3, "upper_mark_eV": -1.0}, "F 2p": {"electrons_per_atom": 5.6, "centre_eV": -5.32, "lower_mark_eV": -7.3, "upper_mark_eV": -3.9}}, "shares_within_0.3_eV_of_the_valence_band_top_percent": {"Cu 3d": 68, "Cl 3p": 26, "F 2p": 1, "the rest": 5}, "shares_within_0.3_eV_of_the_conduction_band_bottom_percent": {"Cu 3d": 77, "F 2p": 13, "Ti 3d": 6, "the rest": 4}, "shares_of_the_highest_filled_state_percent": {"Cu 3d": 68, "Cl 3p": 28, "F 2p": 1, "the rest": 3}, "shares_of_the_lowest_empty_state_percent": {"Cu 3d": 75, "F 2p": 11, "Ti 3d": 10, "the rest": 4}}, "ground_state": {"method": "r²SCAN+U", "program": "our DFT code", "energy_above_hull_meV_per_atom": 60, "magnetic_order": "antiferromagnetic", "kind_of_order_is_decided_in_this_method": false}, "notes_on_the_results": {"notes": ["The remaining notes are on the crystal's structure and ground state.", "The crystal's relaxation began in space group C2/m with 12 atoms in the primitive cell, and didn't keep that symmetry.", "The magnetic order is undecided, since the lowest states are too close to rank with confidence.", "The electrons with a U may settle in several states, and this is the lowest that a search found in this cell."]}, "run_times": {"this_property": ["Our DFT code, r²SCAN+U single point with density of states (24 atoms, 72 k-points, 528-point k-mesh for the density of states, spin-polarised): 3.2 min on 16 vCPUs (Intel Xeon)."]}}